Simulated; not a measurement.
{"formula": "Fe21O23", "space_group": "P1", "property": "band gap and magnetic moments under pressure", "method": {"name": "r²SCAN+U (U = 2.5 eV on Fe), from cells of slightly less and more volume with the shape and atoms relaxed, at 0 K", "program": "dft", "known_error": "In our tests of r²SCAN on nine mostly stiff crystals without moments, the gap's dE/d ln V was on average 1.0 eV from the measured one and its dE/dP 7 meV per GPa, though a soft crystal's error per GPa can be many times that, and those tests say nothing of a magnet's slopes."}, "notes": ["The remaining notes are on the crystal's structure and ground state.", "In our tests on oxides, the gap in r²SCAN with a U missed measured ones by 0.5 eV on average, and was about as often too wide as too narrow.", "r²SCAN+U can choose the wrong magnetic order, or give one to a crystal that really has none."], "caution": "The crystal's structure or ground state is in some doubt; see the notes after the results.", "values": {"gap_slope_with_pressure_meV_per_GPa": -6.4, "gap_slope_with_log_volume_eV": 1.03, "least_direct_gap_slope_with_log_volume_eV": null, "log_moment_slope_with_log_volume": 0.11, "hydrostatic_bulk_modulus_GPa": 161}, "structure": {"cell": {"a": 6.864, "b": 8.032, "c": 9.658, "alpha": 82.28, "beta": 73.12, "gamma": 64.49}, "sites": [["Fe", "1a", 0, 0, 0], ["Fe", "1a", 0.0155, 0.4384, 0.3542], ["Fe", "1a", 0.0649, 0.8788, 0.7088], ["Fe", "1a", 0.1023, 0.313, 0.0538], ["Fe", "1a", 0.1659, 0.7366, 0.4001], ["Fe", "1a", 0.2531, 0.614, 0.0988], ["Fe", "1a", 0.2871, 0.0572, 0.4436], ["Fe", "1a", 0.3349, 0.4763, 0.7893], ["Fe", "1a", 0.3858, 0.9031, 0.1414], ["Fe", "1a", 0.4134, 0.3567, 0.4825], ["Fe", "1a", 0.4573, 0.8024, 0.8232], ["Fe", "1a", 0.5124, 0.2205, 0.1805], ["Fe", "1a", 0.5509, 0.6487, 0.521], ["Fe", "1a", 0.5763, 0.0978, 0.8763], ["Fe", "1a", 0.6688, 0.9648, 0.578], ["Fe", "1a", 0.7313, 0.3953, 0.9245], ["Fe", "1a", 0.7691, 0.8174, 0.2716], ["Fe", "1a", 0.8183, 0.2624, 0.6243], ["Fe", "1a", 0.8396, 0.7085, 0.9725], ["Fe", "1a", 0.8886, 0.1375, 0.3132], ["Fe", "1a", 0.9445, 0.5591, 0.6688], ["O", "1a", 0.0172, 0.4527, 0.8796], ["O", "1a", 0.085, 0.8549, 0.2008], ["O", "1a", 0.1092, 0.2974, 0.5459], ["O", "1a", 0.1572, 0.7469, 0.9077], ["O", "1a", 0.2003, 0.1783, 0.2454], ["O", "1a", 0.2334, 0.6046, 0.6063], ["O", "1a", 0.2999, 0.0546, 0.9607], ["O", "1a", 0.3192, 0.4707, 0.289], ["O", "1a", 0.3741, 0.8965, 0.6298], ["O", "1a", 0.3991, 0.3654, 0.9892], ["O", "1a", 0.4297, 0.8124, 0.343], ["O", "1a", 0.5364, 0.2215, 0.6631], ["O", "1a", 0.5328, 0.6556, 0.0098], ["O", "1a", 0.5761, 0.0904, 0.3814], ["O", "1a", 0.6566, 0.5164, 0.7178], ["O", "1a", 0.6848, 0.9564, 0.0852], ["O", "1a", 0.7312, 0.3934, 0.4371], ["O", "1a", 0.775, 0.8331, 0.7667], ["O", "1a", 0.8426, 0.2391, 0.1129], ["O", "1a", 0.8566, 0.7159, 0.4622], ["O", "1a", 0.8591, 0.146, 0.8178], ["O", "1a", 0.9768, 0.5602, 0.1512], ["O", "1a", 0.9888, 0.02, 0.5041]], "relaxed_in": "r²SCAN+U (U = 2.5 eV on Fe)", "starting_structure": "a calculated one from the Materials Project"}, "ground_state": {"method": "r²SCAN+U", "program": "dft", "energy_above_hull_meV_per_atom": 42, "band_gap_eV": 1.21, "magnetic_order": "antiferromagnetic"}, "notes_on_the_results": {"notes": ["With 2% less and more volume (steps of 0.02 in ln V), and the shape and atoms relaxed, in the same magnetic order, the pressure changes by +3.38 and −3.07 GPa, which is a bulk modulus of 161 GPa. Each 1% of volume changes a by 0.36%, b by 0.32% and c by 0.30%, and the angles too.", "The r²SCAN+U gap changes by −22 meV when squeezed and by +19 meV when stretched, so dE/d ln V is 1.03 eV and dE/dP is −6.4 meV per GPa.", "The least direct gap is given no slope, since the cell folds the bands of a smaller one.", "The integral of the spin density's size, which is 1.87 μB per atom, changes by −0.22% when squeezed and by +0.21% when stretched, so d ln m/d ln V is 0.11.", "The remaining notes are on the crystal's structure and ground state.", "The lowest calculated mixture of competing phases rests on the fitted energy of Fe, with which that metal's compounds are usually off by 0.1 eV for each of its atoms, and seldom by over 0.3. Alloys and other metal-rich compounds of Fe are left out in r²SCAN+U, and one of them might lower the mixture."]}, "run_times": {"this_property": ["r²SCAN+U relaxation in a fixed cell (88 atoms, 50 k-points, spin-polarised, 1 step): 6.7 min on 16 vCPUs (AMD EPYC).", "r²SCAN+U relaxation in a fixed cell, 8 runs (88 atoms, 50 k-points, spin-polarised): from 16 min (5 steps) to 62 min (7 steps) on 32 vCPUs, summing to 4.1 h.", "r²SCAN+U single point with band energies, 3 runs (88 atoms, 50 k-points, spin-polarised): from 6.7 min (bands at 47 k-points) to 11 min (bands at 49 k-points) on 16 vCPUs (AMD EPYC), summing to 26 min.", "Together these used 140 vCPU-hours."]}}